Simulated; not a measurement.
{"formula": "WO(P2O7)", "space_group": "C2/m", "property": "point defect", "of": {"defect": "W vacancy"}, "method": {"name": "r²SCAN+rVV10 supercell at one k-point, searched from several starting structures in PBEsol, corrected for its size, and set against HSE06's band edges", "program": "VASP 6.6.1, with our DFT code for the band edges and the permittivity, and pydefect 0.10.1 for the correction"}, "notes": ["Charges from +4 to −6 were calculated, in a supercell of 88 atoms whose images lie 9.5 Å apart. There, at one mean-value k-point, away from Γ, VASP relaxed 84 defect structures with PBEsol, and then, with r²SCAN+rVV10, the best at each charge that the defect held. A relaxation stops, often at its first step in the second functional, once it is predicted to gain under 4 meV more in the first or 8 meV in the second, and that gain is counted. One that runs out of steps may have up to 50 meV left. The size correction (after Kumagai and Oba) uses a static permittivity of 4.6 to 14.0 by axis.", "Each charge's spin was chosen at a k-point that splits degenerate levels, and in PBEsol unless another came close there, so a higher one may be the true one. Only the nearest neighbours are listed, so longer bonds may be left out.", "The remaining notes are on the crystal's structure and ground state.", "The gap in r²SCAN+rVV10 is typically 20 to 30% too narrow, by our tests."], "caution": "Some of these results are doubtful; see the notes after them.", "values": {"stable_charges": null, "transition_levels": null}, "structure": {"cell": {"a": 15.392, "b": 5.148, "c": 6.901, "beta": 102.55}, "sites": [["W", "4i", 0.0996, 0, 0.2943], ["P", "4i", 0.3365, 0, 0.9531], ["P", "4i", 0.3406, 0, 0.3866], ["O", "4i", 0.0126, 0, 0.7554], ["O", "4i", 0.2424, 0, 0.3611], ["O", "4i", 0.24, 0, 0.8814], ["O", "4i", 0.3733, 0, 0.1872], ["O", "8j", 0.112, 0.2648, 0.1089], ["O", "8j", 0.1142, 0.2621, 0.5012]], "relaxed_in": "r²SCAN+rVV10", "starting_structure": "a calculated one from the Materials Project"}, "ground_state": {"method": "r²SCAN+rVV10", "program": "our DFT code", "energy_above_hull_meV_per_atom": 0, "magnetic_order": "none"}, "notes_on_the_results": {"notes": ["The band edges are HSE06's, by our DFT code, 3.6 eV apart. Aligned by the mean electrostatic potential, HSE06's valence-band top lies 0.76 eV below r²SCAN+rVV10's, and its conduction-band bottom 0.41 eV above r²SCAN+rVV10's, whose gap is 2.42 eV with the supercell's settings. These values leave out spin–orbit coupling, which hardly changes the ground state's gap. Unless it is said below, a deep level stays put while those edges move, so its depth changes by that edge's shift.", "The defect's levels aren't settled, since at a charge of −4 a run didn't finish or didn't settle.", "The study goes on without counting those runs of the defect, so none of the numbers below is settled. As the Fermi level rises through the gap, the defect's charge goes from +3 to +2, then +1, then 0, then −1, then −2. (+3/+2) lies 0.30 eV above the valence-band top and 3.29 eV below the conduction-band bottom. (+2/+1) lies 0.53 eV above the valence-band top and 3.06 eV below the conduction-band bottom. (+1/0) lies 1.28 eV above the valence-band top and 2.31 eV below the conduction-band bottom. (0/−1) lies 1.81 eV above the valence-band top and 1.78 eV below the conduction-band bottom. (−1/−2) lies 2.94 eV above the valence-band top and 0.66 eV below the conduction-band bottom.", "At a charge of −2, with two unpaired electrons and 98% of the atoms' spin on two O, one O atom nearby moves 1.2 Å, and then has 1 O at 1.22 Å, while 3 other O atoms move 0.6 to 0.7 Å. At a charge of −1, with one unpaired electron and 83% of the atoms' spin on two O, one O atom nearby moves 1.8 Å, and then has 1 O at 1.20 Å, while one other O atom moves 1.2 Å. At a charge of 0, one O atom nearby moves 1.7 Å, into the empty site, and then has 1 O at 1.19 Å, while one other O atom moves 1.2 Å. At a charge of +1, with one unpaired electron and 49% of the atoms' spin on one O, one O atom nearby moves 1.8 Å, into the empty site, and then has 1 O at 1.19 Å, while one other O atom moves 1.2 Å. At a charge of +2, one O atom nearby moves 2.1 Å, into the empty site, and then has 1 O at 1.16 Å, and 4 atoms have between them formed 2 O–O bonds of 1.16 to 1.52 Å.", "Formation energy, not settled: 7.29 eV with the Fermi level in mid-gap (5.17 eV at the valence-band top and 4.85 eV at the conduction-band bottom), under the conditions of growth that favour the defect most, with a chemical potential, counted from the element at 0 K, of −6.80 eV for W, in equilibrium with O₂ gas at 1000 K and 1 bar and solid P₂O₅ from the Materials Project. Under the conditions that favour it least, it costs 5.28 eV more.", "At a charge of −1 the defect can capture a hole from the valence-band top, which frees 1.81 eV. Its luminescence isn't settled, since its levels aren't, so these numbers are only for information. The atoms then move, by 3.5 amu^½ Å in mass-weighted distance, and give 0.83 eV to phonons, so the emission peaks at 0.98 eV. Of that relaxation, 0.32 eV is the correction for the cell's size, mostly for the ions' polarisation beyond it. The motion and its forces are only those within the cell. By the forces that set off that motion, the phonons' mean energy is 81 meV, and so the Huang–Rhys factor is 10. That makes the band 0.61 eV wide at half its height in the cold, and 0.64 eV at 300 K. The two states' parabolas cross 0.29 eV up, which is the classical barrier to capture without light. Any error in HSE06's gap passes into these energies.", "At a charge of −4 at least one starting structure didn't settle, or rearranged the whole cell, and is left out. At a charge of −4 or above, the vacancy's holes can bond the anions around it in many ways. So further starting structures brought those anions together, or moved one towards the empty site. The most promising new structures, if any, were also relaxed in r²SCAN+rVV10, and count where it finds them clearly lower. A still lower one isn't ruled out. The spin isn't settled, since with two unpaired electrons the charge of 0 lies only about 0.04 eV higher than with none."], "on_the_method": {"known_error": "This sort of defect wasn't checked systematically, but donors' levels deeper than 0.1 eV were 0.4 eV from measured ones on average, and anion vacancies' 0.6 eV; formation energies were 0.5 eV off for Schottky and Frenkel pairs, nearly all in halides, and a like calculation of neutral oxygen vacancies was 0.8 eV off."}}, "run_times": {"this_property": ["Our DFT code, r²SCAN single point (22 atoms, 48 k-points): 15 s on 4 vCPUs (AMD EPYC).", "Our DFT code, r²SCAN single point (22 atoms, 144 k-points): 9 s on 16 vCPUs (AMD EPYC).", "Our DFT code, r²SCAN single point with band energies, 2 runs (22 atoms, 48 k-points): 7 s (bands at 38 k-points) and 10 s (bands at 78 k-points) on 16 vCPUs (AMD EPYC).", "Our DFT code, HSE06 single point with band energies (22 atoms, 48 k-points, bands at 2 k-points): 2.2 min on 16 vCPUs (AMD EPYC).", "Our DFT code, r²SCAN single point with band energies (22 atoms, 100 k-points, bands at 4 k-points): 8 s on 16 vCPUs (AMD EPYC).", "Our DFT code, r²SCAN DFPT Γ-point phonons, permittivity and Born charges with their ground state (22 atoms, 72 k-points, further k-points of its own for the field's response): 71 s on 16 vCPUs (AMD EPYC).", "pydefect, finite-size charge corrections, 85 runs: 2 to 5 s each on 4 vCPUs, summing to 4.0 min.", "Its runs, timed or not, include those on the perfect crystal, and any on an element, but not those behind its hull of competing phases."]}}